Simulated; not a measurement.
{"formula": "RbBS2", "space_group": "R-3c", "property": "orbital make-up of the electronic states", "method": {"name": "r²SCAN+rVV10, with Löwdin's projections of the states", "program": "our DFT code", "known_error": "In our tests on 61 crystals, our DFT code and VASP agreed within 0.05 eV on a centre and 1 point on a share nine times in ten, but another choice of orbitals often changes a share by 10 to 60% of itself, and typically moves a centre by 0.1 eV, or by 0.3 for an early metal's d and 0.7 for a metal's p."}, "notes": ["Our DFT code projects the states on free atoms' orbitals, made orthogonal by Löwdin's method, and our own script averages over energy, so counts and shares are approximate.", "A shell's centre is the mean energy of the middle 80% of its filled states, over all its element's atoms, and its marks are the means around their 10% and 90% points. Its count includes its share of the bonds, so a formally empty shell has one too.", "Energies are from the valence-band top, and states are counted down to −17 eV. A shell may have gaps between its marks, so its centre is a mean and needn't be a level. Weight in a distant band can pull a mark far out, and the centre too.", "The shares of the highest filled and the lowest empty state are means over any states that are degenerate with them. Those within 0.3 eV can differ, since a flatter band nearby can outweigh that state.", "The rest of the states lies in shells that aren't named, such as most elements' outer s, or in no orbital, as between the atoms. Most metals' empty p shells aren't projected on, so their neighbours' counts and shares take in part of that weight.", "These states are calculated without spin–orbit coupling, which would split Rb 4p.", "The remaining notes are on the crystal's structure and ground state.", "The gap in r²SCAN+rVV10 is typically 20 to 30% too narrow, by our tests."], "values": {"filled_shells": {"Rb 4p": {"electrons_per_atom": 6.0, "centre_eV": -10.04, "lower_mark_eV": -10.2, "upper_mark_eV": -9.9}, "B 2p": {"electrons_per_atom": 2.3, "centre_eV": null, "lower_mark_eV": null, "upper_mark_eV": -2.2}, "S 3p": {"electrons_per_atom": 4.6, "centre_eV": -2.27, "lower_mark_eV": -6.1, "upper_mark_eV": -0.5}}, "shares_within_0.3_eV_of_the_valence_band_top_percent": {"S 3p": 95, "B 2p": 1, "the rest": 4}, "shares_within_0.3_eV_of_the_conduction_band_bottom_percent": {"B 2p": 61, "S 3p": 25, "the rest": 14}, "shares_of_the_highest_filled_state_percent": {"S 3p": 98, "the rest": 2}, "shares_of_the_lowest_empty_state_percent": {"B 2p": 62, "S 3p": 23, "the rest": 15}}, "structure": {"cell": {"a": 15.908, "c": 8.702}, "sites": [["Rb", "18e", 0.4472, 0, 0.25], ["B", "18e", 0.1132, 0, 0.25], ["S", "18e", 0.2246, 0, 0.25], ["S", "18e", 0.8828, 0, 0.25]], "relaxed_in": "r²SCAN+rVV10", "starting_structure": "a measured one from the Crystallography Open Database"}, "ground_state": {"method": "r²SCAN+rVV10", "program": "our DFT code", "energy_above_hull_meV_per_atom": 0, "magnetic_order": "none"}, "notes_on_the_results": {"notes": ["Part of B 2p lies far down, among the s bands, which pull its lower mark down to −13.1 eV, and can pull its centre too, which comes out at −6.02 eV, so neither is given as a value.", "The highest energy at which Rb 4p holds most of the states is −9.87 eV, and the next band begins 2.75 eV above that."]}, "run_times": {"this_property": ["Our DFT code, r²SCAN+rVV10 single point with density of states (24 atoms, 4×4×4 k-mesh, 8×8×8 k-mesh for the density of states): 47 s on 16 vCPUs (AMD EPYC)."]}}